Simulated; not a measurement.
{"formula": "TiNbGe", "space_group": "P4/nmm", "property": "plasma frequency and Fermi velocity", "method": {"name": "r²SCAN", "program": "The DFT code and BoltzTraP2 26.3.1", "known_error": "In our tests on 28 metals, its plasma frequencies missed the measured ones by 13% in the median and were mostly too high, most of all in the magnets Fe and FeSn, at 1.7 and 2.6 times the measured."}, "notes": ["BoltzTraP2 interpolated the bands from 5680 irreducible k-points. The sums over the Fermi surface are at 300 K, without spin–orbit coupling. The plasma frequency is Drude's, unscreened. All electrons are taken to have one mean free path λ, which isn't calculated. Correlations that make electrons heavier are left out.", "These are the figures of the magnetic order that is given, and can change much with that order."], "caution": "The crystal's structure or ground state is in some doubt; see the notes after the results.", "values": {"plasma_frequency_eV": 2.88, "rms_fermi_velocity_1e5_m_per_s": 3.26, "resistivity_times_mean_free_path_1e-16_ohm_m2": 21.4, "lowest_plasma_frequency_eV": 2.67, "highest_plasma_frequency_eV": 2.98, "resistivity_times_mean_free_path_along_best_axis_1e-16_ohm_m2": 20.2, "resistivity_times_mean_free_path_along_worst_axis_1e-16_ohm_m2": 24.1}, "structure": {"origin_choice": 2, "cell": {"a": 3.657, "c": 7.353}, "sites": [["Ti", "2a", 0.75, 0.25, 0], ["Nb", "2c", 0.25, 0.25, 0.3684], ["Ge", "2c", 0.25, 0.25, 0.7354]], "relaxed_in": "r²SCAN", "starting_structure": "a calculated one from the Alexandria database"}, "ground_state": {"method": "r²SCAN", "program": "dft", "energy_above_hull_meV_per_atom": 65, "magnetic_order": "antiferromagnetic"}, "notes_on_the_results": {"notes": ["The plasma frequency is 2.98 eV in the ab plane and 2.67 along c, with a root mean square of 2.88. On their own k-mesh, these sums have 0.49 states per eV and atom at the Fermi level.", "The resistivity times λ is 20.2 × 10⁻¹⁶ Ω m² in the ab plane and 24.1 along c, with a harmonic mean of 21.4.", "The remaining notes are on the crystal's structure and ground state.", "The crystal lies 65 meV per atom above another structure of this formula, one from OQMD in space group P-62m.", "DFT often gives a metal weak moments that the real one lacks, so this one's may not be real.", "In its magnetic order, a distortion shifts atoms by up to 0.01 Å, which is averaged out in the structure that is given."]}, "run_times": {"this_property": ["r²SCAN single point with band energies, 18 runs (12 atoms, 500 k-points, spin-polarised): from 27 s to 1.9 min (both of those: bands at 320 k-points) on 16 vCPUs, summing to 22 min.", "BoltzTraP2, band interpolation and Boltzmann transport, 4 runs (12 atoms): from 4 s (16 bands, 116 irreducible k-points) to 24 s (18 bands, 2,050 irreducible k-points) on 4 vCPUs (AMD EPYC), summing to 41 s.", "BoltzTraP2, band interpolation and Boltzmann transport (12 atoms, 18 bands, 5,680 irreducible k-points): 80 s on 32 vCPUs (AMD EPYC).", "Together these used 6.6 vCPU-hours."]}}